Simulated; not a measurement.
{"formula": "CeSn3", "space_group": "Pm-3m", "property": "relaxed structure and ground state", "method": {"name": "vdW-DF2", "program": "VASP 6.6.1", "in_general": "The crystal is relaxed with density functional theory in VASP, a plane-wave PAW code, using vdW-DF2, a nonlocal van der Waals functional, with spin. DFT starts from a learned potential's guess (PET-MAD or PET-OMat) where that lies near the starting structure, and from the starting structure too where the guess goes far. A few collinear magnetic orders are tried wherever a moment survives, and the relaxation keeps the starting symmetry unless such an order lowers it. All this is at 0 K, for perfectly ordered crystals, without zero-point energy, spin–orbit coupling or a Hubbard U. VASP gives the energies, forces and stresses, and our own optimiser moves the atoms and the cell, with the stress corrected for the finite cutoff.", "caveats": ["A partly filled f shell can have several states, which VASP didn't search, so this one may not be the lowest. We haven't tested this functional against measurements on such crystals."]}, "notes": ["Ce's 4f electrons are in the valence. Functionals often place such levels poorly, and we haven't tested vdW-DF2 on them.", "A partly filled f shell can have several states, which VASP didn't search, so this one may not be the lowest. We haven't tested this functional against measurements on such crystals."], "values": {"volume_Å3_per_atom": 30.32, "density_g_per_cm3": 6.79, "formation_energy_eV_per_atom": -0.381, "band_gap_eV": 0.0, "magnetic_order": "antiferromagnetic", "net_spin_moment_μB_per_formula_unit": 0.0, "largest_atomic_spin_moment_μB": 1.05}, "structure": {"cell": {"a": 4.95}, "sites": [["Ce", "1a", 0, 0, 0], ["Sn", "3c", 0, 0.5, 0.5]], "relaxed_in": "vdW-DF2", "starting_structure": "a measured one from the Crystallography Open Database", "before_relaxation": {"space_group": "Pm-3m", "cell": {"a": 4.711}, "sites": [["Ce", "1a", 0, 0, 0], ["Sn", "3c", 0, 0.5, 0.5]]}}, "measured": ["Measured at an unlisted temperature: a = 4.711 Å (Wyckoff, The Structure of Crystals, supplement to the second edition, 1935; COD 5910151). Cells that old were often given in kX units, and so may be 0.2% too short. The relaxed volume is 16.0% larger."], "notes_on_the_results": {"notes": ["Relaxed CeSn₃: space group Pm-3m, 4 atoms in the primitive cell, 30.32 Å³ per atom, 6.79 g/cm³", "Neighbours: Ce has 12 Sn at 3.50 Å [cuboctahedron]. Sn has 4 Ce at 3.50 Å and 8 Sn at 3.50 Å [cuboctahedron].", "Formation energy: −0.381 eV per atom, from fcc Ce (space group Fm-3m) and grey Sn (space group Fd-3m).", "Magnetism: antiferromagnetic, with no net moment. Spins are opposed in all of the Ce–Ce pairs at 4.95 Å and in none at 7.00 Å. The spins form alternating (111) layers, 2.9 Å apart. The moments within atomic spheres, whose radii are about 0.4 of each atom's shortest bond and so grow with it, are Ce ±1.05 μB.", "This is the lowest state found from six collinear starts. On the structure relaxed from parallel spins, rougher runs with fewer k-points give the states these energies in meV per Ce, by the share of Ce–Ce pairs that are opposed: parallel, 0; this order (all at 4.95 Å), +1.8; 1/6 at 4.95 Å, +17.5; 2/3 at 4.95 Å, +18.7. With the full k-points, and relaxed only where that promised a gain, this state lies 19.8 meV per Ce below parallel spins. Relaxing this order promised next to no gain, so its structure is the one to which the parallel start relaxed. The list leaves out further states, from +22 up.", "Band gap (vdW-DF2): none, so it is a metal. The density of states at the Fermi level, averaged over about 0.1 eV, is 1.02 per eV per atom."]}, "run_times": {"this_calculation": ["VASP, vdW-DF2 single point, 7 runs: from 24 s (4 atoms, 256 k-points, light settings) to 3.1 min (8 atoms, 8×8×8 k-mesh, spin-polarised) on 16 vCPUs, summing to 12 min.", "VASP, vdW-DF2 single point (16 atoms, 64 k-points, spin-polarised, light settings): 4.6 min on 32 vCPUs (AMD EPYC).", "The learned potential PET-OMat, finite-difference Hessian to precondition DFT's relaxation, 3 runs (4 atoms): 7 to 10 s each on 4 vCPUs (AMD EPYC), summing to 24 s.", "VASP, vdW-DF2 relaxation, 3 runs (4 atoms, spin-polarised): from 3.2 min (256 k-points, 4 steps) to 4.1 min (1,024 k-points, 3 steps) on 16 vCPUs, summing to 11 min.", "VASP, vdW-DF2 single point with band energies (8 atoms, 8×8×8 k-mesh, bands at 32 k-points, spin-polarised): 6.0 min on 16 vCPUs (Intel Xeon).", "Together these used 10 vCPU-hours."]}}